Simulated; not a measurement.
{"material": "amorphous SiO₂/largely crystalline HfO₂ with an oxide layer of 75% In and 25% Ca", "family": "dipole layers between amorphous silica and largely crystalline hafnia", "design": {"dopant": "Ca", "codopant": "In", "share": 75}, "added_cations_1e14_per_cm2": {"Ca": 1.81, "In": 5.44}, "method": "Learned potentials made this structure. NEP89 quenched the two films, and PET-MAD relaxed them, and then, with every mass set to 25 u, melted the middle of the stack at 5000 K, held it at 3200 K for 4.5 ps, cooled it to 1400 K in 9 ps and then to 100 K, and relaxed it. r²SCAN at 500 eV (PAW, Γ point, dipole correction) then relaxed it for up to 12 steps, towards 0.12 eV/Å. Atoms tagged 0 stayed where the potentials put them, and those tagged 2 moved as one body. The undoped stacks' and crystalline oxides' values were calculated beforehand in the DFT code, with the same PAW files. A threshold shift is the vacuum step of a blank, which is the same stack with a layer of HfO₂, less this stack's.", "check_against_measurements": "This method missed its check: for six elements, differences between mean shifts were 0.32 V off, where 0.25 was allowed and predicting no change gives 0.44. That supports a large change's direction, and not its size. The other quantities are unchecked. No measured shift was compared for Ca. No measured shift was compared for In.", "limits": "There is no silicon channel, gate metal or fixed charge, and the layer was put at the interface by hand. The potentials have no explicit long-range electrostatics. PET-MAD's energies favour large dipoles more than r²SCAN's do, so it probably exaggerates differences between layers. The slab's free faces can set its gap. The melt's height is fixed by an assumed volume for each oxide, which the added thickness mostly repeats.", "note": "This is one small glass. Its step scatters from glass to glass by 0.6 to 1.2 V, depending on the layer, so only the mean of many is a prediction. A state's shares are as the DFT code divides it among the atoms, and another division would give other shares.", "zero_of_the_shifts": "The blank only adds HfO₂ to HfO₂, which should shift nothing, yet its vacuum step lies 0.26 ± 0.05 V from that of the stack with no layer, for an unknown cause. So the zero of these shifts is unsure by about that much, and those from the blank were mostly more negative than the measured ones.", "threshold_shift_of_all_cells_V": {"mean": -0.485, "standard_error": 0.079, "cells": 127, "mean_from_the_stack_with_no_layer": -0.219}, "r2SCAN": {"vacuum_step_hafnia_less_silica_eV": -0.818, "slab_gap_eV": 3.288, "highest_filled_state_shares": {"Si": 0.02, "O": 0.94, "Hf": 0.02, "In": 0.02, "Ca": 0.01}, "lowest_empty_state_shares": {"Si": 0.03, "O": 0.56, "Hf": 0.07, "In": 0.33, "Ca": 0.01}, "threshold_shift_V": -0.69, "largest_force_left_eV_per_angstrom": 0.067, "dopants": {"Ca": {"effective_coordination_number": 5.91, "oxygen_bond_angstrom": 2.394, "share_of_its_oxygens_on_Si": 0.62, "share_of_its_oxygens_on_Hf": 0.62}, "In": {"effective_coordination_number": 4.65, "oxygen_bond_angstrom": 2.111, "share_of_its_oxygens_on_Si": 0.38, "share_of_its_oxygens_on_Hf": 0.75}}, "Si_O_Si_bridges": 41, "oxygens_on_one_Si": 14, "O_O_bonds": 0}, "structure_from_the_learned_potentials": {"cell_angstrom": [10.5, 10.5, 29.0], "elements": "Si O O O O O O Si O Si O O Si O Si Si O O O O O O O Si O Si Si Si O Si O O Si O Si O O O Si Si O O O O O O Si Si O O O O O O Si Si O O O O O Si Si O O O O Si O Si O Si O Hf Hf O Hf Hf Hf O O Hf Hf O O Hf Hf O Hf O O O O O O O Hf O Hf Hf O O O Hf O O O O O O Hf O O Hf O O O Hf O O O Hf O O O Hf O Hf O O O O O O O Hf Hf O Hf Hf O O O O In O O Ca In In Ca In In O O O O O O In O O O", "tags": "0001010101010001011001101010100111000001011010011110001100101100101111101222212122212212112121222111122122112211111112222221122111212121122121111111111111111111111", "positions_angstrom": [[4.192, 7.309, 6.29], [10.113, 2.678, 6.966], [5.676, 0.878, 5.168], [3.454, 5.346, 11.915], [7.445, 2.252, 6.674], [6.222, 9.549, 12.481], [2.158, 2.069, 6.445], [4.891, 9.213, 11.679], [2.629, 6.923, 6.063], [0.687, 1.676, 12.121], [1.363, 6.406, 8.391], [2.104, 7.293, 10.819], [7.486, 5.762, 8.624], [6.693, 7.176, 8.511], [5.198, 10.013, 5.987], [9.112, 9.049, 10.091], [8.448, 8.192, 6.424], [4.823, 5.862, 9.782], [8.431, 7.848, 10.959], [10.499, 6.681, 6.023], [5.989, 3.708, 5.3], [1.751, 1.642, 10.88], [10.323, 6.044, 10.61], [3.377, 1.341, 7.24], [0.253, 0.937, 15.589], [1.363, 6.176, 6.763], [8.705, 1.479, 10.517], [5.959, 2.256, 6.05], [3.805, 10.376, 11.652], [1.162, 3.162, 7.126], [6.44, 9.789, 7.008], [5.686, 4.037, 11.593], [0.838, 7.036, 9.808], [0.075, 8.474, 9.625], [8.837, 1.728, 7.271], [5.156, 6.067, 5.931], [8.263, 9.516, 8.827], [6.666, 4.734, 7.67], [5.213, 7.354, 9.128], [8.109, 4.521, 14.381], [4.788, 8.552, 5.384], [5.528, 1.837, 13.122], [5.138, 8.507, 10.234], [4.737, 2.256, 7.15], [9.051, 10.433, 10.914], [1.644, 3.34, 8.682], [6.424, 5.077, 6.076], [6.535, 2.829, 12.259], [7.273, 1.966, 11.098], [2.093, 2.373, 17.23], [7.602, 3.406, 13.296], [8.926, 6.031, 7.941], [8.643, 1.626, 8.878], [3.774, 10.405, 6.656], [1.347, 5.344, 17.163], [4.426, 4.649, 10.806], [4.245, 7.67, 7.888], [7.83, 5.786, 5.576], [4.108, 7.94, 12.558], [1.404, 4.589, 6.44], [9.718, 4.709, 14.417], [8.776, 6.214, 11.141], [8.938, 6.659, 6.43], [8.978, 0.225, 6.658], [9.852, 2.294, 11.387], [2.813, 1.052, 8.738], [1.644, 2.406, 13.247], [2.479, 2.358, 9.657], [0.389, 0.206, 12.733], [2.897, 6.842, 12.151], [3.683, 3.316, 10.209], [8.029, 9.513, 7.216], [4.08, 3.977, 20.174], [9.551, 1.455, 23.405], [4.304, 9.288, 22.304], [0.805, 7.849, 23.829], [6.052, 1.453, 23.406], [2.347, 2.942, 19.153], [9.551, 6.704, 23.404], [2.0, 10.012, 17.713], [2.553, 8.172, 22.012], [7.801, 9.291, 22.307], [2.553, 6.701, 23.401], [10.448, 4.693, 17.772], [0.799, 5.408, 23.771], [0.802, 4.038, 22.303], [9.78, 5.328, 19.621], [7.797, 5.411, 23.778], [2.123, 0.666, 16.159], [0.685, 9.43, 20.18], [7.803, 2.603, 23.831], [9.802, 7.954, 14.325], [6.053, 2.924, 22.016], [1.72, 9.29, 15.071], [7.804, 7.852, 23.832], [4.302, 7.849, 23.83], [7.801, 4.041, 22.306], [9.671, 9.637, 18.051], [9.692, 0.532, 19.531], [5.735, 0.548, 19.74], [7.797, 10.004, 20.075], [2.552, 2.921, 22.011], [4.3, 2.6, 23.83], [3.51, 8.445, 14.693], [7.798, 0.162, 23.78], [9.54, 0.202, 21.82], [5.919, 9.866, 18.177], [4.372, 9.526, 20.26], [0.805, 2.6, 23.829], [2.548, 0.197, 21.819], [2.542, 10.253, 19.668], [9.193, 7.134, 18.822], [4.959, 6.366, 19.287], [6.238, 0.182, 14.438], [2.542, 4.922, 18.189], [8.173, 10.161, 14.343], [3.732, 0.372, 14.796], [0.803, 9.288, 22.303], [9.551, 8.176, 22.016], [6.048, 0.201, 21.82], [0.799, 0.159, 23.773], [4.302, 4.039, 22.303], [2.549, 5.447, 21.818], [6.277, 2.384, 19.135], [3.99, 7.146, 16.156], [6.053, 6.701, 23.405], [6.046, 5.45, 21.818], [5.909, 4.576, 19.517], [1.069, 1.38, 19.623], [2.748, 8.096, 18.947], [4.303, 0.158, 23.775], [6.047, 4.331, 17.516], [6.053, 8.174, 22.016], [7.881, 4.504, 20.07], [9.54, 5.451, 21.819], [7.24, 2.538, 17.276], [10.201, 9.909, 14.389], [9.552, 2.925, 22.016], [2.552, 1.452, 23.403], [0.574, 8.126, 18.497], [4.302, 5.407, 23.774], [2.194, 6.978, 13.602], [8.072, 3.599, 15.811], [0.833, 4.004, 20.208], [7.807, 8.677, 18.361], [3.755, 1.372, 19.38], [7.804, 5.34, 10.133], [10.408, 3.146, 15.997], [0.463, 6.322, 14.646], [2.924, 6.184, 19.882], [7.594, 7.836, 13.567], [3.442, 1.399, 12.948], [4.693, 8.132, 18.097], [1.022, 6.943, 16.903], [1.548, 4.806, 15.665], [6.576, 7.456, 17.34], [8.408, 5.922, 12.626], [5.472, 8.924, 14.893], [8.874, 1.83, 18.246], [5.783, 5.945, 16.258], [7.021, 5.737, 14.673], [6.425, 1.248, 16.095], [0.852, 6.631, 19.84]]}, "structure_after_r2SCAN": {"cell_angstrom": [10.5, 10.5, 29.0], "elements": "Si O O O O O O Si O Si O O Si O Si Si O O O O O O O Si O Si Si Si O Si O O Si O Si O O O Si Si O O O O O O Si Si O O O O O O Si Si O O O O O Si Si O O O O Si O Si O Si O Hf Hf O Hf Hf Hf O O Hf Hf O O Hf Hf O Hf O O O O O O O Hf O Hf Hf O O O Hf O O O O O O Hf O O Hf O O O Hf O O O Hf O O O Hf O Hf O O O O O O O Hf Hf O Hf Hf O O O O In O O Ca In In Ca In In O O O O O O In O O O", "tags": "0001010101010001011001101010100111000001011010011110001100101100101111101222212122212212112121222111122122112211111112222221122111212121122121111111111111111111111", "positions_angstrom": [[4.192, 7.309, 6.29], [10.113, 2.678, 6.966], [5.676, 0.878, 5.168], [3.47, 5.366, 11.919], [7.445, 2.252, 6.674], [6.218, 9.579, 12.429], [2.158, 2.069, 6.445], [4.881, 9.236, 11.643], [2.629, 6.923, 6.063], [0.683, 1.681, 12.104], [1.363, 6.406, 8.391], [2.109, 7.293, 10.797], [7.486, 5.762, 8.624], [6.693, 7.176, 8.511], [5.198, 10.013, 5.987], [9.106, 9.048, 10.09], [8.448, 8.192, 6.424], [4.823, 5.87, 9.778], [8.426, 7.841, 10.945], [10.499, 6.681, 6.023], [5.989, 3.708, 5.3], [1.752, 1.665, 10.873], [10.323, 6.048, 10.612], [3.377, 1.341, 7.24], [0.189, 0.939, 15.529], [1.363, 6.176, 6.763], [8.698, 1.479, 10.516], [5.959, 2.256, 6.05], [3.791, 10.397, 11.605], [1.162, 3.162, 7.126], [6.44, 9.789, 7.008], [5.686, 4.045, 11.575], [0.833, 7.04, 9.803], [0.068, 8.474, 9.622], [8.837, 1.728, 7.271], [5.156, 6.067, 5.931], [8.263, 9.516, 8.827], [6.666, 4.734, 7.67], [5.213, 7.354, 9.128], [8.057, 4.547, 14.358], [4.788, 8.552, 5.384], [5.498, 1.845, 13.094], [5.137, 8.524, 10.207], [4.737, 2.256, 7.15], [9.04, 10.432, 10.912], [1.644, 3.34, 8.682], [6.424, 5.077, 6.076], [6.518, 2.831, 12.244], [7.265, 1.966, 11.09], [2.001, 2.372, 17.175], [7.58, 3.408, 13.282], [8.926, 6.031, 7.941], [8.643, 1.626, 8.878], [3.774, 10.405, 6.656], [1.266, 5.339, 17.104], [4.425, 4.661, 10.8], [4.245, 7.67, 7.888], [7.83, 5.786, 5.576], [4.099, 7.966, 12.52], [1.404, 4.589, 6.44], [9.663, 4.738, 14.401], [8.771, 6.212, 11.132], [8.938, 6.659, 6.43], [8.978, 0.225, 6.658], [9.845, 2.297, 11.378], [2.813, 1.052, 8.738], [1.627, 2.407, 13.24], [2.488, 2.364, 9.652], [0.404, 0.197, 12.683], [2.898, 6.86, 12.134], [3.682, 3.339, 10.191], [8.029, 9.513, 7.216], [3.973, 3.965, 20.118], [9.44, 1.461, 23.342], [4.192, 9.294, 22.241], [0.694, 7.855, 23.765], [5.941, 1.459, 23.342], [2.248, 2.943, 19.106], [9.44, 6.71, 23.341], [1.871, 10.021, 17.661], [2.442, 8.178, 21.948], [7.69, 9.297, 22.244], [2.442, 6.707, 23.338], [10.362, 4.699, 17.707], [0.688, 5.414, 23.707], [0.691, 4.044, 22.239], [9.671, 5.341, 19.553], [7.686, 5.417, 23.714], [2.047, 0.672, 16.12], [0.568, 9.44, 20.11], [7.692, 2.609, 23.768], [9.761, 7.954, 14.25], [5.942, 2.93, 21.953], [1.666, 9.292, 15.028], [7.692, 7.858, 23.768], [4.191, 7.855, 23.767], [7.69, 4.047, 22.242], [9.58, 9.654, 17.971], [9.594, 0.535, 19.471], [5.634, 0.553, 19.675], [7.687, 10.005, 20.008], [2.441, 2.927, 21.947], [4.189, 2.606, 23.766], [3.483, 8.476, 14.657], [7.686, 0.168, 23.717], [9.429, 0.208, 21.757], [5.813, 9.883, 18.1], [4.276, 9.523, 20.188], [0.694, 2.606, 23.766], [2.437, 0.203, 21.756], [2.434, 10.26, 19.614], [9.096, 7.146, 18.738], [4.826, 6.359, 19.258], [6.237, 0.181, 14.384], [2.449, 4.916, 18.137], [8.157, 10.166, 14.318], [3.684, 0.347, 14.771], [0.692, 9.294, 22.24], [9.44, 8.182, 21.953], [5.936, 0.206, 21.756], [0.688, 0.164, 23.709], [4.191, 4.044, 22.24], [2.438, 5.453, 21.755], [6.162, 2.392, 19.069], [3.922, 7.191, 16.116], [5.942, 6.707, 23.341], [5.935, 5.456, 21.755], [5.797, 4.576, 19.46], [0.964, 1.39, 19.57], [2.631, 8.112, 18.897], [4.192, 0.164, 23.712], [5.948, 4.354, 17.457], [5.942, 8.18, 21.953], [7.774, 4.512, 20.0], [9.429, 5.457, 21.756], [7.149, 2.561, 17.228], [10.185, 9.902, 14.331], [9.441, 2.931, 21.953], [2.441, 1.458, 23.339], [0.473, 8.136, 18.428], [4.191, 5.413, 23.711], [2.178, 7.001, 13.571], [8.007, 3.631, 15.786], [0.733, 4.026, 20.146], [7.715, 8.702, 18.277], [3.654, 1.368, 19.314], [7.808, 5.333, 10.126], [10.329, 3.142, 15.956], [0.434, 6.336, 14.609], [2.791, 6.183, 19.823], [7.553, 7.834, 13.537], [3.414, 1.378, 12.941], [4.599, 8.131, 18.102], [0.938, 6.937, 16.841], [1.497, 4.795, 15.613], [6.477, 7.429, 17.347], [8.378, 5.92, 12.609], [5.466, 8.923, 14.828], [8.776, 1.84, 18.194], [5.696, 5.969, 16.202], [6.952, 5.753, 14.628], [6.367, 1.279, 16.026], [0.736, 6.644, 19.779]]}, "run_times": ["melt and quench of 2 cells with the learned potential PET-MAD, 64 runs (163 atoms): 2,152 to 5,158 s each on 4 vCPUs (AMD EPYC, Intel Xeon).", "r²SCAN relaxation, 127 runs (163 atoms): 127 to 1,056 s each on 16 vCPUs (AMD EPYC, Intel Xeon).", "HSE06 single point, 4 runs (163 atoms): 449 to 488 s each on 16 vCPUs (AMD EPYC)."]}